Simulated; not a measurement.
{"formula": "CaFeN3", "space_group": "Cmcm", "property": "magnetic ground state among collinear orders", "method": {"name": "r²SCAN", "program": "dft", "known_error": "On metals of V to Ni other than oxides and halides in our tests, it told rightly whether a magnet has a net moment or is an antiferromagnet in 82 of 96, made strong magnets' net moments 14% too large on average, and gave moments to 13 of 22 that have no magnetic order. Its competing phases and elements may have used one too. Put on one zero, their energies agreed within 0.13 meV per atom in nine of ten, but about one magnetic run in fifty ended in another state."}, "notes": ["The moments are spins alone, and a site's is that within a sphere whose radius is about 0.4 of its atom's shortest bond.", "A label such as N2 counts that element's sites, in the structure's order.", "Plain r²SCAN's moments in the antiferromagnetic metals that we tested were about right where the measured ones are large, but 1 to 2 μB too high where those are about 2 μB or less. Plain r²SCAN also gives moments, small or large, to many metals that have no magnetic order."], "caution": "Some of these results are doubtful; see the notes after them.", "structure": {"cell": {"a": 3.964, "b": 11.344, "c": 5.668}, "sites": [["Ca", "4c", 0, 0.3895, 0.25], ["Fe", "4c", 0, 0.0994, 0.25], ["N", "4a", 0, 0, 0], ["N", "8g", 0.1539, 0.7062, 0.25]], "relaxed_in": "r²SCAN", "starting_structure": "a calculated one from the Alexandria database"}, "values": {"magnetic_order": "antiferromagnetic", "kind_of_order_is_decided_in_this_method": true, "net_moment_μB_per_formula_unit": 0.0, "site_moments_μB": {"Fe": [2.4, -2.4], "N2": [0.12, -0.12]}, "list_of_orders": [{"order": "the ground state's order (spins opposed in all of the Fe–Fe pairs at 3.62 Å, none at 3.96 Å and all at 4.86 Å)", "energy_meV_per_magnetic_atom": -374}, {"order": "spins opposed in all of the Fe–Fe pairs at 3.62 Å, none at 3.96 Å and none at 4.86 Å", "energy_meV_per_magnetic_atom": -373}, {"order": "spins opposed in all of the Fe–Fe pairs at 3.62 Å, all at 3.96 Å and half at 4.86 Å (1.6 μB on Fe)", "energy_meV_per_magnetic_atom": -101}, {"order": "spins opposed in none of the Fe–Fe pairs at 3.62 Å, none at 3.96 Å and all at 4.86 Å", "energy_meV_per_magnetic_atom": -11.9}, {"order": "parallel spins", "energy_meV_per_magnetic_atom": 0}]}, "ground_state": {"method": "r²SCAN", "program": "dft", "energy_above_hull_meV_per_atom": 101}, "notes_on_the_results": {"notes": ["By their coarse meshes of k-points, the list's energies can be several meV off.", "Spins are opposed in all of the Fe–Fe pairs at 3.62 Å and in none at 3.96 Å. The spins form alternating (001) layers, 2.8 Å apart. The pairs that N bridges at over 140° are Fe–N–Fe at 3.62 Å (180°), all opposed.", "This is the lowest state found from 22 collinear starts. The list's distances and energies, per Fe, are from rougher runs with fewer k-points, on one structure close to the final one. With the two compared states relaxed and with the full k-points, this state lies 293 meV per Fe below parallel spins. The list leaves out further states, from +35 up.", "The ground state's bands, in r²SCAN, touch or overlap only slightly, and that functional can close a real gap."]}}